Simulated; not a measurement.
{"formula": "Ni4B3", "space_group": "Pnma", "property": "relaxed structure and ground state", "method": {"name": "PBE0", "program": "dft", "in_general": "The crystal is relaxed with density functional theory in a plane-wave PAW code, using PBE0, a hybrid functional with a quarter of exact exchange, with spin. DFT starts from a learned potential's guess (PET-MAD or PET-OMat) where that lies near the starting structure, and from the starting structure too where the guess goes far. A few collinear magnetic orders are tried wherever a moment survives, and the relaxation keeps the starting symmetry unless such an order lowers it. All this is at 0 K, for perfectly ordered crystals, without zero-point energy, spin–orbit coupling, a Hubbard U or long-range dispersion forces. Here r²SCAN relaxes each crystal first and searches its magnetic orders. PBE0 then relaxes it again on a coarser k-mesh, and its energy is corrected to the usual mesh by the change that r²SCAN shows between the two. In HSE06, where we tested it, that leaves an error of about 2 meV per atom in an insulator, and up to 20 in a metal. Where both functionals give a crystal no moments and a gap of over 0.15 eV, and r²SCAN shows that the coarser mesh displaces its structure, that is corrected in the same way.", "caveats": ["Elemental Ni's magnetic order and energy are in doubt, since its d orbitals have several states. In our tests in HSE06, a ferromagnet of lower symmetry lay 0.05 eV per atom below the cubic one that was compared."]}, "notes": ["PBE0 began from r²SCAN's result, and ran on a coarser k-mesh. Its energy is corrected to the usual mesh by the change that r²SCAN shows between the two, which in a metal leaves it uncertain by 5 to 20 meV per atom.", "Elemental Ni's magnetic order and energy are in doubt, since its d orbitals have several states. In our tests in HSE06, a ferromagnet of lower symmetry lay 0.05 eV per atom below the cubic one that was compared."], "values": {"volume_Å3_per_atom": 8.13, "density_g_per_cm3": 7.79, "formation_energy_eV_per_atom": -0.248, "band_gap_eV": 0.0, "magnetic_order": "none"}, "structure": {"cell": {"a": 11.843, "b": 2.96, "c": 6.497}, "sites": [["Ni", "4c", 0.0491, 0.25, 0.2513], ["Ni", "4c", 0.123, 0.25, 0.6689], ["Ni", "4c", 0.2996, 0.25, 0.8812], ["Ni", "4c", 0.3528, 0.25, 0.4915], ["B", "4c", 0.0263, 0.25, 0.9362], ["B", "4c", 0.2427, 0.25, 0.185], ["B", "4c", 0.4599, 0.25, 0.9774]], "relaxed_in": "PBE0", "starting_structure": "a measured one from the Crystallography Open Database", "before_relaxation": {"space_group": "Pnma", "cell": {"a": 11.954, "b": 2.982, "c": 6.568}, "sites": [["Ni", "4c", 0.0503, 0.25, 0.249], ["Ni", "4c", 0.1244, 0.25, 0.6675], ["Ni", "4c", 0.2998, 0.25, 0.8788], ["Ni", "4c", 0.3516, 0.25, 0.4912], ["B", "4c", 0.0315, 0.25, 0.9328], ["B", "4c", 0.2435, 0.25, 0.1792], ["B", "4c", 0.4644, 0.25, 0.9815]]}}, "measured": ["Measured at an unlisted temperature: a = 11.954 Å, b = 2.982 Å and c = 6.568 Å (Acta Chemica Scandinavica, 1967; COD 1510943). The relaxed volume is 2.7% smaller. In the measured cell, the relaxed fractional coordinates put every atom within 0.07 Å of its measured place. One B atom's 2 nearest B in the measured crystal lie at a mean of 1.89 Å, and in the relaxed one the same atoms lie at a mean of 1.81 Å. Either the calculation or the measurement may be at fault, since published coordinates are often much less sure than the cell."], "notes_on_the_results": {"notes": ["Relaxed Ni₄B₃: space group Pnma, 28 atoms in the primitive cell, 8.13 Å³ per atom, 7.79 g/cm³", "Neighbours: Ni1 has 7 B at 2.06 to 2.33 Å and 6 Ni (2 at 2.47, 2 at 2.53 and 2 at 2.57 Å). Ni2 has 6 B at 2.08 to 2.18 Å and 7 Ni at 2.51 to 2.58 Å. Ni3 has 4 B (1 at 2.00, 2 at 2.02 and 1 at 2.09 Å) and 8 Ni at 2.44 to 2.61 Å. Ni4 has 6 B at 2.09 to 2.38 Å and 7 Ni at 2.44 to 2.61 Å. B1 and B3 have 2 B at 1.78 to 1.81 Å (110 to 112° apart) and 7 Ni at 2.00 to 2.17 Å. B2 has 9 Ni at 2.02 to 2.38 Å.", "Formation energy: −0.248 eV per atom, from fcc Ni (space group Fm-3m, antiferromagnetic in the lowest state that our search found in PBE0, unlike the real metal) and α-rhombohedral B (space group R-3m).", "Magnetism: no moments. No lower state with moments came from a search in r²SCAN, or from a start with high spins in PBE0.", "r²SCAN had relaxed the crystal to 8.21 Å³ per atom.", "Band gap (PBE0): none, so it is a metal."]}, "run_times": {"this_calculation": ["The learned potential PET-OMat, first guess at the structure, which DFT may not use (28 atoms): 8 s on 4 vCPUs (Intel Xeon).", "r²SCAN single point, 14 runs: from 17 s (28 atoms, 72 k-points) to 2.1 min (56 atoms, 80 k-points, spin-polarised, light settings) on 4 vCPUs, summing to 12 min.", "r²SCAN single point (28 atoms, 360 k-points): 18 s on 16 vCPUs (AMD EPYC).", "r²SCAN relaxation (28 atoms, 168 k-points, 6 steps): 75 s on 4 vCPUs (Intel Xeon 6975P-C).", "PBE0 single point, 3 runs (28 atoms, 72 k-points): from 2.6 min to 14 min (spin-polarised) on 32 vCPUs, summing to 28 min.", "PBE0 relaxation (28 atoms, 72 k-points, 5 steps): 8.1 min on 32 vCPUs (AMD EPYC).", "Together these used 20 vCPU-hours."]}}